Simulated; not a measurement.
{"formula": "FePtCu2", "space_group": "I-4m2", "property": "relaxed structure and formation energy", "method": {"name": "r²SCAN", "program": "dft", "known_error": "On magnetic metals in our tests, it missed measured formation enthalpies by 0.08 eV per atom and volumes by 2% on average. Its competing phases and elements may have used any of our builds. Put on one zero, their energies agreed within 0.13 meV per atom in nine of ten, but about one magnetic run in fifty ended in another state."}, "notes": ["A learned potential took the relaxation's first steps, and DFT finished it. No distortion of lower symmetry was looked for, except any that an order of spins or orbitals brings, so the crystal may be unstable against one.", "The values with spin–orbit coupling rest on a further run, with no atom moved and the spins started along c. All the others leave it out.", "The hull is built from a list of measured and predicted phases of these elements, in the same method. Most of those were relaxed by a learned potential and then loosely by DFT, which in a few left the potential's cell as it was.", "In our tests the cohesive energies of 22 transition metals missed by 0.4 eV per atom on average, and a compound carries its elements' errors in proportion.", "The states at the Fermi level are averaged over about 0.1 eV.", "A label such as Cu1 counts that element's sites, in the structure's order.", "The formation energy is relative to ferromagnetic bcc Fe, fcc Pt and fcc Cu.", "Our list of phases has no other structure of this formula, so none was compared.", "r²SCAN puts the magnetic metals Cr, Fe and Co too low in energy beside many of their compounds, so one that has been made can seem unstable, most of all where that element is among its competing phases. In our tests, the formation energies of CoSb, Co₂P, Zr₂Co, HfCo₂, FeGe, FeSi and Cr₃Si lay about 0.1 to 0.2 eV per atom above measured ones, but those of Pt's alloys with Cr or Fe (CrPt₃, FePt, FePt₃ and Fe₃Pt) lay about as far below.", "r²SCAN can give a metal moments that are too large, or that the real one lacks, and can choose the wrong order."], "structure": {"cell": {"a": 3.761, "c": 7.233}, "sites": [["Fe", "2a", 0, 0, 0], ["Pt", "2c", 0, 0.5, 0.25], ["Cu", "2b", 0, 0, 0.5], ["Cu", "2d", 0, 0.5, 0.75]], "relaxed_in": "r²SCAN", "before_relaxation": {"source": "a calculated one from the Alexandria database", "space_group": "I-4m2", "cell": {"a": 3.76, "c": 7.393}, "sites": [["Fe", "2a", 0, 0, 0], ["Pt", "2c", 0, 0.5, 0.25], ["Cu", "2b", 0, 0, 0.5], ["Cu", "2d", 0, 0.5, 0.75]]}}, "values": {"formation_energy_eV_per_atom": -0.129, "energy_above_hull_meV_per_atom": 49, "cohesive_energy_eV_per_atom": 4.66, "band_gap_eV": 0.0, "states_at_fermi_level_per_eV_per_atom": 0.5, "unenhanced_sommerfeld_coefficient_mJ_per_K2_per_mol_of_atoms": 1.17, "density_g_per_cm3": 12.27, "volume_Å3_per_atom": 12.79, "magnetic_order": "ferromagnetic", "kind_of_order_is_decided_in_this_method": true, "net_moment_μB_per_formula_unit": 3.66, "formation_energy_with_spin_orbit_eV_per_atom": -0.12, "band_gap_with_spin_orbit_eV": 0.0, "states_at_fermi_level_with_spin_orbit_per_eV_per_atom": 0.48, "dimensions_of_bonding": 3, "is_polar": false, "nearest_neighbours_Å": {"Fe–Cu": 2.61, "Fe–Pt": 2.61, "Pt–Cu": 2.61}, "neighbours": {"Fe": "4 Pt at 2.61 Å and 8 Cu (4 at 2.61 and 4 at 2.66 Å) [cuboctahedron]", "Pt": "4 Fe at 2.61 Å and 8 Cu (4 at 2.61 and 4 at 2.66 Å) [cuboctahedron]", "Cu1": "4 Pt at 2.61 Å, 4 Cu at 2.61 Å and 4 Fe at 2.66 Å [cuboctahedron]", "Cu2": "4 Fe at 2.61 Å, 4 Cu at 2.61 Å and 4 Pt at 2.66 Å [cuboctahedron]"}, "shortest_distances_of_other_pairs_Å": {"Fe–Fe": 3.76, "Pt–Pt": 3.76}, "lowest_mixture_of_other_formulas": [{"formula": "PtCu7", "space_group": "Fm-3m", "share_of_atoms": 0.5, "formation_energy_eV_per_atom": -0.088, "structure_is_from": "Alexandria"}, {"formula": "Fe3Pt", "space_group": "Pm-3n", "share_of_atoms": 0.25, "formation_energy_eV_per_atom": -0.207, "structure_is_from": "Alexandria"}, {"formula": "FePt2Cu", "space_group": "I4/mmm", "share_of_atoms": 0.25, "formation_energy_eV_per_atom": -0.327, "structure_is_from": "OQMD"}], "energy_above_that_mixture_meV_per_atom": 49}, "notes_on_the_results": {"notes": ["The Fe₃Pt in the mixture lies 52 meV per atom below a measured form, which is in space group Pm-3m (COD 1523353)."]}, "run_times": {"relaxation_and_ground_state": ["The learned potential PET-OMat, first guess at the structure, which DFT may not use (4 atoms): 13 s on 4 vCPUs (AMD EPYC).", "r²SCAN single point, 10 runs: from 6 s (4 atoms, 600 k-points, light settings) to 30 s (16 atoms, 147 k-points, spin-polarised, light settings) on 4 vCPUs (AMD EPYC), summing to 2.3 min.", "r²SCAN single point, 3 runs (spin-polarised): from 14 s (8 atoms, 882 k-points) to 27 s (16 atoms, 256 k-points, light settings) on 16 vCPUs (AMD EPYC), summing to 61 s.", "r²SCAN relaxation (4 atoms, 800 k-points, spin-polarised, 5 steps): 19 s on 4 vCPUs (AMD EPYC).", "r²SCAN relaxation, 2 runs (spin-polarised): 19 s (8 atoms, 400 k-points, 4 steps) and 28 s (4 atoms, 4,500 k-points, 6 steps) on 16 vCPUs (AMD EPYC).", "r²SCAN single point (8 atoms, 300 k-points, spin-polarised, light settings): 35 s on 4 vCPUs (AMD EPYC).", "r²SCAN relaxation, with its SCF unconverged (8 atoms, 384 k-points, spin-polarised, 2 steps): 83 s on 16 vCPUs (AMD EPYC).", "r²SCAN relaxation (8 atoms, 384 k-points, spin-polarised, 6 steps): 1.9 min on 16 vCPUs (AMD EPYC).", "r²SCAN single point with band energies (4 atoms, 4,500 k-points, bands at 336 k-points, spin-polarised): 22 s on 16 vCPUs (AMD EPYC).", "r²SCAN single point with density of states (4 atoms, 15×15×15 k-mesh, spin-polarised): 16 s on 16 vCPUs (AMD EPYC).", "r²SCAN+SOC single point with density of states (4 atoms, 15×15×15 k-mesh): 35 s on 16 vCPUs (AMD EPYC).", "Together these used 1.9 vCPU-hours."]}}